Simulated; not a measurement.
{"title": "HF turning OH into H₂O, with H₂O as the proton's relay, on amorphous InGaZnO₄ with 6.9 OH per nm², with its F going to In", "sort": "an anion's removal by an acid", "process": "chemical etching, by neutral molecules or atoms in a vacuum, with no ions, light or solvent", "equation": "*In + *OH + HF(g) + H₂O(g) → *In–F + H₂O(g) + H₂O(g)", "notation": "A star marks an atom that is bound to the rest of the solid, a dot a dangling bond, and (g) one molecule or atom in the gas.", "surface": "amorphous InGaZnO₄ with 6.9 OH per nm².", "molecules": ["HF, hydrogen fluoride", "H₂O, water"], "series": [{"series": "A molecule parts over two of the surface's atoms (the proton's relay: H₂O; the surface: amorphous InGaZnO₄ with 6.9 OH per nm²; the atoms to which its halves are drawn: In and OH)", "what_changes": "the etchant", "here": "HF"}, {"series": "A molecule parts over two of the surface's atoms (the etchant: HF; the surface: amorphous InGaZnO₄ with 6.9 OH per nm²; the atoms to which its halves are drawn: In and OH)", "what_changes": "the proton's relay", "here": "H₂O"}, {"series": "A molecule parts over two of the surface's atoms (the etchant: HF; the proton's relay: H₂O; the atoms to which its halves are drawn: a cation and OH)", "what_changes": "the surface and its site", "here": "amorphous InGaZnO₄ with 6.9 OH per nm²; In and OH"}], "method": {"slab": "The slab was cut from a glass that the learned potential PET-MAD-S 1.6 quenched from the melt, and that r²SCAN+rVV10 relaxed to zero stress. Its lower part is held, and carries three split water molecules. That potential placed the water, and annealed the slab, and r²SCAN+rVV10 then chose among several forms. For this record DFT relaxed all but the 49 held atoms of the slab's 105 (Ga₁₂In₁₂Zn₁₂H₁₄O₅₅), in a periodic cell of 10.83 by 10.76 Å at 88° (1.16 nm²) that is 27.5 Å high.", "dft": "Plane-wave PAW DFT, with a cutoff of 570 eV (around which the plane waves fade out), the Γ point alone, Gaussian smearing of 0.01 eV and a dipole correction. Each gas is one molecule in a box, at the same cutoff. Structures were converged on r²SCAN+rVV10's own forces, to 0.03 eV/Å unless a doubt says otherwise, by our optimiser, in which a learned potential only chooses the next point. Each energy is then a single point with a search for lower electronic states, magnetic ones included. The values in HSE06-D3(BJ), rev-vdW-DF2, RPBE and ωB97M-V are such single points on r²SCAN+rVV10's structures, and not those methods' own minima or saddles. RPBE has no dispersion term, so can put a state that dispersion binds, as it does a large adsorbed molecule, far too high.", "search": "Paths were searched with the potential PET-MAD (PET-MAD-S 1.6, learned from r²SCAN without spin), with D3(BJ) added. From 3 choices of reacting atoms it relaxed 177 poses with the bonds half made, tried to climb from 26 of them to saddles, and drove the bonds from 16 other starts, and found 36 paths, repeats included. 8 of the lowest paths were then tried in DFT. The record gives one that runs downhill from the gas if there is one, and otherwise the lowest, preferring those without side reactions. Each saddle has a negative curvature in DFT, and was followed down on both sides. A lower path, or another reaction altogether, may exist. Any barrier between the gas and the path's start wasn't searched for in DFT. Beside those counts, a second search from 40 new starts, with another learned potential, offered DFT two further paths. The lowest product was also sought by a second search, from new starts. DFT also relaxed an adsorbed form that an earlier search had met on this surface, for this step or another. That gave the adsorbed complex.", "zero_point_terms": "They are harmonic, from the vibrations of 19 atoms at and around the reacting bonds, with all the others held.", "warnings": "The optimiser's points go through the program's interface for dynamics, which can warn of a trajectory's energy whenever the search jumps to an unrelated structure. A real change of electronic state at a given structure shows against its single point, and is then listed as a doubt."}, "known_errors": ["This sort of step hasn't been checked against measurements. Where 17 saddles from the same search were set against experiments, mostly for small molecules on silicon and metals, r²SCAN+rVV10's energy from the gas was off by 0.38 eV on average (70% of their mean size), and too low in 16.", "In a random 44 steps with a whole barrier, a harder search from another seed moved that by a mean 0.04 eV (3%), and lowered no highest saddle by over 0.05 eV, but in two it found only a barrier 0.3 or 0.5 eV (5 or 48%) higher. Of eight with a partial or stray path, it lowered one by 1.05 eV (75% of those barriers' mean). Of 11 with no barrier, it gave a saddle in one. ", "Energies are electronic ones, extrapolated to no smearing, with no zero-point, thermal or entropy terms and no spin–orbit coupling. They hold for this slab and coverage, and the slab's size wasn't varied for this case."], "doubts": ["This is one patch of 1.2 nm² of one glass, whose sites differ from each other and from other patches'.", "Some of these results are doubtful; see the notes after them."], "reacting_bonds": {"mechanism_searched": "The molecule's F goes to In. Its H goes to OH, which leaves as H₂O. The proton goes by way of H₂O, which takes it and gives up one of its own.", "site_and_mechanism": "over two bonded atoms", "bonds_to_form": ["In63–F106", "O108–H107", "O100–H109"], "bonds_to_break": ["F106–H107", "O108–H109"], "bonds_free_to_break_or_stay": ["O100–In63", "O100–Zn75"]}, "outcome": "One saddle was found on the path. The step's largest rise is from the adsorbed complex to the products apart.", "values": [{"quantity": "barrier, for a later part of the step", "definition": "The energy of the saddle less that of the adsorbed complex. The path itself starts 0.15 eV above the latter, and no barrier between those two was calculated.", "eV": {"r²SCAN+rVV10": 0.24, "HSE06-D3(BJ)": 0.25, "rev-vdW-DF2": 0.27, "RPBE": 0.27, "ωB97M-V": 0.22}, "agreement": "The slab's 4 methods with dispersion span 0.05 eV, or 21% of r²SCAN+rVV10's value.", "zero_point_term_to_add_eV": {"r²SCAN+rVV10": 0.02}}, {"quantity": "saddle's energy from the gas, for a later part of the step", "definition": "The energy of the saddle less that of the reactants apart. It's negative where the saddle lies below the gas's level.", "eV": {"r²SCAN+rVV10": -1.59, "HSE06-D3(BJ)": -1.5, "rev-vdW-DF2": -1.49, "RPBE": -0.93, "ωB97M-V": -1.39}, "agreement": "The slab's 4 methods with dispersion agree on the sign, and span 0.20 eV, or 13% of r²SCAN+rVV10's value. RPBE, without dispersion, has the same sign as r²SCAN+rVV10.", "zero_point_term_to_add_eV": {"r²SCAN+rVV10": 0.21}}, {"quantity": "reverse barrier, for a part of the step", "definition": "The energy of the saddle less that of the path's end.", "eV": {"r²SCAN+rVV10": 0.18, "HSE06-D3(BJ)": 0.13, "rev-vdW-DF2": 0.1, "RPBE": 0.2, "ωB97M-V": 0.22}, "agreement": "The slab's 4 methods with dispersion span 0.12 eV, or 67% of r²SCAN+rVV10's value.", "zero_point_term_to_add_eV": {"r²SCAN+rVV10": -0.02}}, {"quantity": "largest rise", "definition": "Each method's own largest rise from one state to a later one, between the reactants and the products, among the states that it calculated. In r²SCAN+rVV10 it's from the adsorbed complex to the products apart.", "eV": {"r²SCAN+rVV10": 1.39, "HSE06-D3(BJ)": 1.3, "rev-vdW-DF2": 1.3, "RPBE": 0.59, "ωB97M-V": 1.16}, "agreement": "The slab's 4 methods with dispersion span 0.23 eV, or 17% of r²SCAN+rVV10's value.", "zero_point_term_to_add_eV": {"r²SCAN+rVV10": -0.19}}, {"quantity": "adsorption energy", "definition": "The energy of the adsorbed complex less that of the reactants apart. It's negative where the gas binds, before it reacts. Only places near the reacting sites were searched.", "eV": {"r²SCAN+rVV10": -1.83, "HSE06-D3(BJ)": -1.75, "rev-vdW-DF2": -1.75, "RPBE": -1.2, "ωB97M-V": -1.6}, "agreement": "The slab's 4 methods with dispersion agree on the sign, and span 0.23 eV, or 13% of r²SCAN+rVV10's value. RPBE, without dispersion, has the same sign as r²SCAN+rVV10.", "zero_point_term_to_add_eV": {"r²SCAN+rVV10": 0.19}}, {"quantity": "reaction energy", "definition": "The energy of the products apart less that of the reactants apart. It's negative where the step releases energy. The surface after was relaxed from this path's end, and may not be in its lowest form.", "eV": {"r²SCAN+rVV10": -0.44, "HSE06-D3(BJ)": -0.45, "rev-vdW-DF2": -0.45, "RPBE": -0.62, "ωB97M-V": -0.44}, "agreement": "The slab's 4 methods with dispersion agree on the sign, and span 0.01 eV, or 2% of r²SCAN+rVV10's value. RPBE, without dispersion, has the same sign as r²SCAN+rVV10.", "zero_point_term_to_add_eV": {"r²SCAN+rVV10": 0.0}}, {"quantity": "reaction energy before anything leaves", "definition": "The energy of the path's end less that of the reactants apart.", "eV": {"r²SCAN+rVV10": -1.77, "HSE06-D3(BJ)": -1.63, "rev-vdW-DF2": -1.59, "RPBE": -1.13, "ωB97M-V": -1.6}, "agreement": "The slab's 4 methods with dispersion agree on the sign, and span 0.18 eV, or 10% of r²SCAN+rVV10's value. RPBE, without dispersion, has the same sign as r²SCAN+rVV10.", "zero_point_term_to_add_eV": {"r²SCAN+rVV10": 0.23}}, {"quantity": "desorption energy of what leaves", "definition": "The energy of the products apart less that of the path's end. It includes the surface's relaxation afterwards, and no barrier to it was searched for.", "eV": {"r²SCAN+rVV10": 1.33, "HSE06-D3(BJ)": 1.18, "rev-vdW-DF2": 1.13, "RPBE": 0.52, "ωB97M-V": 1.16}, "agreement": "The slab's 4 methods with dispersion agree on the sign, and span 0.20 eV, or 15% of r²SCAN+rVV10's value. RPBE, without dispersion, has the same sign as r²SCAN+rVV10.", "zero_point_term_to_add_eV": {"r²SCAN+rVV10": -0.23}}], "notes": ["A separate search over sites and conformers found no product of this equation alone that lies more than 0.05 eV below this path's.", "No rate is given, since the barrier or the vibrations that were calculated don't support one."], "states": {"about": "All of these are r²SCAN+rVV10's, unless a key names another method. An atom's number is its place in the cell, and a bonded neighbour is any atom within about 1.3 times the sum of the covalent radii, which at a saddle can be a mere contact. Energies count from the surface before the step, with any arriving gas far away. An imaginary wavenumber is from DFT's curvature along a direction that the optimiser's model gave, so its size is a lower limit. Stiff vibrations are the harmonic ones above 1300 cm⁻¹, of the atoms around the reacting bonds alone. A slab's gap and edges are those of the whole thin slab at its k-points, surface states and underside included, so they aren't the material's own. Where a molecule has no bound empty level, its LUMO is a state of its box. The dipole is the whole cell's, and is positive where its positive end is on top.", "in_order": [{"state": "the surface before the step", "is": "a minimum", "lengths_Å": {"O100–In63": 2.1, "O100–Zn75": 2.16}, "stiff_vibrations_per_cm": [3727, 3794, 3803, 3837], "bonded_neighbours_Å": {"In63": "O68 2.05, O100 2.10, O82 2.11, O76 2.21, O72 2.23", "Zn75": "O68 1.94, O61 1.98, O80 2.06, O100 2.16, O49 2.19", "O100": "H101 0.97, In63 2.10, Zn75 2.16"}, "bader_charges_e": {"In63": 1.98, "Zn75": 1.35, "O100": -1.25}, "gap_eV": {"r²SCAN+rVV10": 1.91, "HSE06-D3(BJ)": 3.06}, "band_edges_from_the_vacuum_eV": {"r²SCAN+rVV10": {"highest_filled": -5.87, "lowest_empty": -3.96}, "HSE06-D3(BJ)": {"highest_filled": -6.7, "lowest_empty": -3.64}}, "dipole_e_Å": -0.32}, {"state": "the first arriving gas", "is": "a molecule of HF", "lengths_Å": {"F106–H107": 0.92}, "stiff_vibrations_per_cm": [4095], "bonded_neighbours_Å": {"F106": "H107 0.92", "H107": "F106 0.92"}, "bader_charges_e": {"F106": -0.72, "H107": 0.72}, "homo_lumo_gap_eV": {"r²SCAN+rVV10": 9.73, "HSE06-D3(BJ)": 10.74}}, {"state": "the second arriving gas", "is": "a molecule of H₂O", "lengths_Å": {"O108–H109": 0.96}, "stiff_vibrations_per_cm": [1643, 3811, 3912], "bonded_neighbours_Å": {"O108": "H109 0.96, H110 0.96", "H109": "O108 0.96"}, "bader_charges_e": {"O108": -1.14, "H109": 0.57}, "homo_lumo_gap_eV": {"r²SCAN+rVV10": 7.22, "HSE06-D3(BJ)": 7.97}}, {"state": "the adsorbed complex", "is": "a minimum off the path, the lowest that was found with the gas whole, which may lie at another site", "energy_eV": -1.83, "lengths_Å": {"O108–H107": 1.25, "F106–H107": 1.1, "O108–H109": 0.99, "F106–H105": 1.63, "H110–O66": 1.63}, "bonded_neighbours_Å": {"O66": "H102 0.96, Ga81 1.81", "H105": "O76 0.99", "F106": "H107 1.10", "H107": "F106 1.10, O108 1.25", "O108": "H109 0.99, H110 1.00, H107 1.25", "H109": "O108 0.99", "H110": "O108 1.00"}, "bader_charges_e": {"O66": -1.24, "H105": 0.65, "F106": -0.8, "H107": 0.71, "O108": -1.27, "H109": 0.65, "H110": 0.66, "sum over the atoms from the gas": -0.06}, "gap_eV": {"r²SCAN+rVV10": 1.84, "HSE06-D3(BJ)": 2.98}, "dipole_e_Å": -0.38}, {"state": "the path's start", "is": "a minimum", "energy_eV": -1.67, "lengths_Å": {"In63–F106": 3.63, "O108–H107": 1.04, "O100–H109": 1.01, "F106–H107": 1.38, "O108–H109": 1.57, "O100–In63": 2.22, "O100–Zn75": 3.47}}, {"state": "the saddle", "is": "a saddle", "energy_eV": -1.59, "lengths_Å": {"In63–F106": 2.85, "O108–H107": 1.01, "O100–H109": 1.0, "F106–H107": 1.47, "O108–H109": 1.68, "O100–In63": 2.23, "O100–Zn75": 3.55}, "angles_deg": {"H107–F106–In63": 107, "O100–In63–F106": 71, "F106–H107–O108": 162, "H109–O108–H107": 82, "O108–H109–O100": 166, "In63–O100–H109": 116, "Zn75–O100–H109": 74}, "imaginary_wavenumber_per_cm": 64, "bonded_neighbours_Å": {"In63": "O68 2.03, O82 2.09, O76 2.13, O100 2.23, O72 2.24", "Zn75": "O68 1.88, O61 1.94, O80 2.01, O49 2.02", "O100": "H101 0.98, H109 1.00, In63 2.23", "F106": "none", "H107": "O108 1.01", "O108": "H110 0.96, H107 1.01", "H109": "O100 1.00"}, "bader_charges_e": {"In63": 2.0, "Zn75": 1.32, "O100": -1.25, "F106": -0.82, "H107": 0.66, "O108": -1.24, "H109": 0.65}, "gap_eV": {"r²SCAN+rVV10": 2.21, "HSE06-D3(BJ)": 3.34}, "dipole_e_Å": -0.52}, {"state": "the path's end", "is": "a minimum", "energy_eV": -1.77, "lengths_Å": {"In63–F106": 2.13, "O108–H107": 0.99, "O100–H109": 0.98, "F106–H107": 1.58, "O108–H109": 1.93, "O100–In63": 2.31, "O100–Zn75": 3.66}, "bonded_neighbours_Å": {"In63": "O68 2.03, O82 2.10, O76 2.22, O100 2.31, O72 2.37, F106 2.13", "Zn75": "O68 1.88, O61 1.94, O80 2.01, O49 2.02", "O100": "H109 0.98, H101 0.98, In63 2.31", "F106": "In63 2.13", "H107": "O108 0.99", "O108": "H110 0.96, H107 0.99", "H109": "O100 0.98"}, "bader_charges_e": {"In63": 2.03, "Zn75": 1.31, "O100": -1.24, "F106": -0.8, "H107": 0.65, "O108": -1.22, "H109": 0.63}, "gap_eV": {"r²SCAN+rVV10": 2.2, "HSE06-D3(BJ)": 3.33}, "dipole_e_Å": -0.48}, {"state": "the surface after the step", "is": "a minimum", "lengths_Å": {"In63–F106": 2.02}, "stiff_vibrations_per_cm": [3757, 3809, 3836], "bonded_neighbours_Å": {"In63": "F106 2.02, O68 2.04, O82 2.10, O76 2.20, O72 2.22", "Zn75": "O68 1.90, O61 1.96, O80 1.98, O49 2.05", "F106": "In63 2.02"}, "bader_charges_e": {"In63": 2.02, "Zn75": 1.33, "F106": -0.78}, "gap_eV": {"r²SCAN+rVV10": 2.2, "HSE06-D3(BJ)": 3.33}, "band_edges_from_the_vacuum_eV": {"r²SCAN+rVV10": {"highest_filled": -6.59, "lowest_empty": -4.39}, "HSE06-D3(BJ)": {"highest_filled": -7.42, "lowest_empty": -4.09}}, "dipole_e_Å": -0.62}, {"state": "the first leaving gas", "is": "a molecule of H₂O", "lengths_Å": {"O100–H109": 0.96}, "stiff_vibrations_per_cm": [1641, 3811, 3912], "bonded_neighbours_Å": {"O100": "H109 0.96, H101 0.96", "H109": "O100 0.96"}, "bader_charges_e": {"O100": -1.14, "H109": 0.57}, "homo_lumo_gap_eV": {"r²SCAN+rVV10": 7.22, "HSE06-D3(BJ)": 7.97}}, {"state": "the second leaving gas", "is": "a molecule of H₂O", "lengths_Å": {"O108–H107": 0.96}, "stiff_vibrations_per_cm": [1643, 3811, 3915], "bonded_neighbours_Å": {"H107": "O108 0.96", "O108": "H107 0.96, H110 0.96"}, "bader_charges_e": {"H107": 0.57, "O108": -1.14}, "homo_lumo_gap_eV": {"r²SCAN+rVV10": 7.22, "HSE06-D3(BJ)": 7.97}}]}, "structures": {"about": "Positions in Å of the reacting groups and the atoms that hold them, with the vacuum along +z. The minima and saddles are r²SCAN+rVV10's. The slab is periodic in its plane, so two bonded atoms may be printed a cell apart.", "the path's start": "O49 2.71 -0.60 13.30; O61 2.51 -2.06 15.70; In63 1.65 2.73 16.16; O68 1.52 1.29 14.73; O72 0.99 4.09 14.56; Zn75 1.51 -0.59 14.90; O76 3.74 3.04 16.37; O80 -0.39 -1.14 14.79; O82 0.96 4.41 17.17; O100 1.06 1.32 17.76; H101 0.23 0.82 17.61; F106 4.61 0.89 17.21; H107 3.63 0.05 17.72; O108 2.82 -0.53 18.02; H109 1.74 0.60 17.96; H110 3.05 -0.88 18.89", "the saddle": "O49 2.70 -0.60 13.31; O61 2.47 -2.10 15.69; In63 1.74 2.70 16.19; O68 1.49 1.27 14.77; O72 1.03 4.06 14.56; Zn75 1.49 -0.60 14.94; O76 3.78 3.28 16.34; O80 -0.43 -1.16 14.82; O82 0.96 4.37 17.17; O100 0.92 1.40 17.81; H101 0.08 0.92 17.60; F106 3.81 0.97 17.11; H107 3.15 -0.12 17.86; O108 2.45 -0.74 18.23; H109 1.51 0.65 18.11; H110 2.79 -1.07 19.06", "the path's end": "O49 2.69 -0.59 13.31; O61 2.46 -2.09 15.68; In63 1.86 2.61 16.30; O68 1.49 1.27 14.82; O72 1.06 4.03 14.58; Zn75 1.47 -0.61 14.92; O76 3.78 3.71 16.24; O80 -0.45 -1.19 14.82; O82 0.99 4.29 17.20; O100 0.69 1.40 17.89; H101 -0.09 0.85 17.64; F106 3.32 1.42 17.29; H107 3.00 -0.02 17.87; O108 2.48 -0.80 18.19; H109 1.30 0.73 18.25; H110 3.02 -1.20 18.88"}, "notes_on_the_results": {"doubts": ["At the path's start F106–H107 and O108–H109 parted already. No saddle was located for that, and one may lie higher.", "One of the adsorbed forms that were tried reacted as DFT relaxed it, by this step or another, so there may be a way with no barrier.", "By the path's start O100 has already moved by over 1 Å, with Zn75–O100 parted. No saddle was located for that, and one may lie higher."]}, "run_times": ["search for the step's paths with the learned potential PET-MAD and D3(BJ) (110 atoms): 5,383 s on 16 vCPUs (AMD EPYC).", "starts for a second search with the learned potential PET-MAD and D3(BJ) (110 atoms): 333 s on 8 vCPUs (AMD EPYC).", "searches for saddles and their ends with a learned potential, and not DFT (110 atoms): 84 s on one shared H100.", "single points on a second search's paths with the learned potential PET-MAD and D3(BJ) (110 atoms): 360 s on 4 vCPUs (AMD EPYC).", "r²SCAN+rVV10 relaxation, with the learned potential PET-MAD choosing the steps, 15 runs (104 to 110 atoms): 45 to 204 s each on 16 vCPUs (AMD EPYC, AMD EPYC 9755, Intel Xeon).", "r²SCAN+rVV10 single point, with a search for lower electronic states, 18 runs (104 to 110 atoms): 50 to 178 s each on 16 vCPUs (AMD EPYC, AMD EPYC 9755, Intel Xeon, Intel Xeon 6975P-C).", "r²SCAN+rVV10 relaxation of a molecule in the DFT code, with the learned potential PET-MAD choosing the steps, 4 runs (2 to 3 atoms): 11 to 44 s each on 8 vCPUs (AMD EPYC, Intel Xeon).", "r²SCAN+rVV10 single point of a molecule in the DFT code, with a search for lower electronic states, 4 runs (2 to 3 atoms): 12 to 62 s each on 8 vCPUs (AMD EPYC, Intel Xeon).", "r²SCAN+rVV10 search for saddles and their ends in the DFT code, with the learned potential PET-MAD choosing the steps (110 atoms): 1,351 s on 16 vCPUs (AMD EPYC).", "search for the lowest product with the learned potential PET-MAD and D3(BJ), 2 runs (107 to 110 atoms): 426 to 454 s each on 16 vCPUs (AMD EPYC, Intel Xeon).", "first guesses at the step's saddles with the learned potential PET-MAD and D3(BJ) (107 atoms): 446 s on 16 vCPUs (AMD EPYC).", "relaxations with a learned potential, and not DFT (104 atoms): 47 s on one shared H100.", "checks of the proposed structures with the learned potential PET-MAD and D3(BJ) (107 atoms): 36 s on 8 vCPUs (AMD EPYC).", "relaxations with the learned potential PET-MAD and D3(BJ) (104 atoms): 180 s on 8 vCPUs (AMD EPYC).", "rev-vdW-DF2 single point of a molecule in the DFT code, with a search for lower electronic states, 4 runs (2 to 3 atoms): 9 to 13 s each on 8 vCPUs (AMD EPYC).", "RPBE single point of a molecule in the DFT code, with a search for lower electronic states, 4 runs (2 to 3 atoms): 6 to 12 s each on 8 vCPUs (AMD EPYC).", "HSE06-D3(BJ) single point of a molecule in the DFT code, with a search for lower electronic states, 4 runs (2 to 3 atoms): 12 to 15 s each on 8 vCPUs (AMD EPYC, Intel Xeon).", "ωB97M-V single point of a molecule in the DFT code, with a search for lower electronic states, 4 runs (2 to 3 atoms): 30 to 62 s each on 8 vCPUs (AMD EPYC).", "rev-vdW-DF2 single point, with a search for lower electronic states (105 atoms): 33 s on 16 vCPUs (AMD EPYC).", "RPBE single point, with a search for lower electronic states (105 atoms): 26 s on 16 vCPUs (AMD EPYC).", "HSE06-D3(BJ) single point, with a search for lower electronic states (105 atoms): 13 s on one H200.", "ωB97M-V single point, with a search for lower electronic states (105 atoms): 23 s on one H200.", "rev-vdW-DF2 single points on 4 structures in the DFT code, with a search for lower electronic states (110 atoms): 299 s on 16 vCPUs (AMD EPYC 9755).", "RPBE single points on 4 structures in the DFT code, with a search for lower electronic states (110 atoms): 207 s on 16 vCPUs (AMD EPYC 9755).", "HSE06-D3(BJ) single points on 4 structures in the DFT code, with a search for lower electronic states (110 atoms): 62 s on one H100.", "ωB97M-V single points on 4 structures in the DFT code, with a search for lower electronic states (110 atoms): 114 s on one H100.", "r²SCAN+rVV10 force constants by finite differences in the DFT code, 5 runs (104 to 110 atoms): 732 to 1,872 s each on 16 vCPUs (AMD EPYC, AMD EPYC 9755, Intel Xeon).", "r²SCAN+rVV10 force constants by finite differences in the DFT code, 4 runs (2 to 3 atoms): 25 to 64 s each on 8 vCPUs (AMD EPYC, Intel Xeon)."]}